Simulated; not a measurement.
{"material": "amorphous As₄₅Ge₂₅Se₃₀", "nominal_atomic_percent": {"As": 45.0, "Ge": 25.0, "Se": 30.0}, "how_its_cells_were_made": "A learned potential (a NEP) cooled 6 melts of about 99 atoms (starting temperature 1200 K) at 0.7 K/ps, under 0.3 GPa, and another, PET-MAD, annealed them. VASP, in r²SCAN+rVV10 without spin, then relaxed each glass's atoms and volume at 0 K. The melts were cooled under a load, which was chosen to bring six trial glasses near their measured densities. So fast a quench leaves more disorder than a real glass has, and the composition may really crystallise or unmix.", "cell": "Number 5 of 6. One cell's values scatter about the glass's.", "atoms_in_the_cell": {"As": 46, "Ge": 25, "Se": 30}, "structure": {"method": "A learned potential's quench, last relaxed in r²SCAN+rVV10 by our DFT code.", "cubic_cell_side_angstrom": 13.999, "positions_angstrom": {"As": [[0.58, 11.69, 9.62], [6.63, 13.89, 4.32], [5.38, 2.85, 10.68], [6.63, 5.08, 0.74], [1.83, 8.78, 7.78], [5.19, 11.87, 4.39], [9.61, 5.95, 8.96], [2.26, 12.22, 0.96], [0.33, 7.6, 9.4], [5.1, 2.46, 13.08], [7.54, 0.45, 11.21], [0.73, 8.29, 4.53], [6.51, 6.26, 6.95], [11.27, 1.83, 3.58], [3.15, 8.9, 4.57], [7.59, 7.43, 8.82], [7.54, 10.95, 7.84], [2.87, 12.5, 4.89], [8.37, 7.04, 4.11], [9.38, 12.43, 7.04], [6.76, 4.88, 10.86], [11.37, 10.11, 9.02], [2.99, 1.24, 13.01], [2.35, 5.02, 1.01], [8.47, 0.47, 8.0], [10.08, 6.37, 11.32], [0.64, 12.18, 12.09], [8.42, 3.83, 9.44], [8.81, 8.92, 7.25], [10.15, 1.85, 6.81], [3.9, 8.96, 2.21], [13.32, 10.11, 12.82], [8.65, 2.0, 12.85], [11.72, 6.58, 2.34], [8.9, 12.95, 4.67], [8.2, 4.48, 12.81], [11.52, 3.21, 1.54], [3.78, 13.43, 11.5], [9.53, 13.02, 11.12], [4.2, 6.73, 7.63], [10.81, 2.26, 11.63], [1.66, 2.6, 11.38], [2.92, 11.44, 12.68], [9.89, 1.36, 1.61], [2.74, 10.71, 9.08], [7.33, 8.94, 5.28]], "Ge": [[11.16, 2.27, 9.09], [0.81, 3.69, 13.4], [4.4, 4.74, 13.73], [3.36, 4.22, 10.61], [6.41, 0.59, 6.68], [11.7, 4.6, 11.38], [10.76, 7.63, 4.39], [3.36, 4.06, 3.04], [12.51, 8.21, 7.77], [7.2, 3.99, 7.36], [2.61, 1.0, 4.63], [13.42, 9.68, 10.38], [11.23, 13.76, 0.18], [6.01, 12.92, 12.46], [1.78, 9.82, 1.31], [2.1, 2.61, 6.61], [13.08, 0.22, 3.31], [8.27, 11.11, 10.21], [3.58, 6.49, 5.2], [13.6, 0.49, 7.03], [4.43, 11.55, 2.02], [3.11, 12.53, 7.34], [12.68, 0.56, 12.23], [8.73, 10.59, 4.15], [8.48, 8.1, 1.86]], "Se": [[13.99, 9.82, 6.48], [6.86, 7.4, 0.25], [9.67, 12.11, 13.34], [2.72, 4.97, 8.42], [13.27, 5.46, 12.95], [12.76, 4.04, 9.3], [6.41, 10.68, 11.64], [10.68, 8.15, 0.89], [13.87, 9.54, 2.74], [12.47, 12.47, 1.8], [5.21, 13.22, 8.24], [1.81, 4.85, 4.75], [9.81, 9.28, 10.62], [11.91, 6.51, 6.23], [13.31, 12.88, 5.31], [12.12, 0.03, 8.82], [7.95, 10.42, 1.92], [8.9, 3.61, 5.74], [5.17, 5.56, 3.68], [13.58, 2.66, 6.2], [3.71, 6.17, 11.93], [6.04, 12.96, 0.86], [1.76, 0.4, 8.17], [4.36, 1.92, 3.18], [11.03, 9.99, 4.53], [1.16, 8.63, 13.32], [9.98, 4.93, 2.42], [13.69, 1.72, 0.17], [5.28, 2.68, 6.89], [1.18, 1.17, 2.74]]}}, "density": {"method": "The volume that VASP's r²SCAN+rVV10 gave after the learned potential's quench.", "known_error": "It was about 4% under the measured density in 32 chalcogenide glasses and films.", "g_per_cm3": 4.62}, "thermal_conductivity": {"method": "Calculated by the harmonic theory of Allen and Feldman, in r²SCAN+rVV10 without spin, by our plane-wave PAW DFT code. That relaxed the cell's atoms again at its volume, to 0.003 eV/Å, and found its force constants by perturbation theory, at 300 eV and Γ. They were interpolated to 4×4×4 wavevectors. The long-ranged forces of the Born charges are left out in this cell, where the filled and empty levels at that k-point, which may be a defect's, lie within 0.5 eV, and the levels there are smeared by 0.05 eV. A mode's diffusivity sums its couplings to the others by the heat flux, and we gave that sum's delta function a Gaussian's standard deviation of 0.45 meV, which is four spacings of the lower half of the modes. The modes have Bose–Einstein statistics, and the structure is frozen at every temperature. Anharmonicity, the long free paths of sound waves, any electrons' heat and a film's interfaces are left out.", "known_error": "It usually reads low, and it failed its check on changes. For about 35 chalcogenide glasses and films at room temperature, it gave a median of about 0.75 of the measured value, and 0.6 to 1.15 for eight in ten. Most bulk selenides read about 0.7, as did Ge₂Sb₂Te₅, the best-measured film, while one laboratory's films and two Te-rich glasses mostly read high. It followed the changes among bulk Ge–Ga–Se glasses, but among like tellurides it did worse than assuming none. Other temperatures are unchecked, and many such glasses soften or crystallise below 600 K.", "at_300_k_w_per_m_k": 0.18, "along_x_y_and_z_at_300_k_w_per_m_k": [0.183, 0.156, 0.201], "by_temperature_w_per_m_k": {"100 K": 0.158, "150 K": 0.17, "200 K": 0.175, "250 K": 0.178, "300 K": 0.18, "400 K": 0.181, "500 K": 0.182, "600 K": 0.183}}, "run_times": ["r²SCAN+rVV10 relaxation, perturbation theory and Allen–Feldman sums in our DFT code (101 atoms): 807 s on 16 vCPUs (AMD EPYC)."]}